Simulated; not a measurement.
{"step": "CH3C(CH2)NCHC* → CH3C(CH)NCHC* + H*", "face": "CoSi₂(111)", "about": "Part of a network of reactions for the thermal atomic layer deposition of CoSi2 on itself. The slab was cut from the crystal at rev-vdW-DF2's lattice (a = 5.349 Å), and is 10.7 Å thick, with its lowest 50% of atoms held and Si outermost. In rev-vdW-DF2 it had the lowest surface energy of 18 endings of 9 low-index faces that aren't polar, each in its smallest cell, at chemical potentials midway between those of the film's equilibria with its two neighbouring solids. In rev-vdW-DF2's tests of this slab with Cl, CO and an adatom, a finer k-mesh than the energies' moved an energy of adsorption by up to 0.02 eV (1.6%), a wider cell (where the site was the same) by 0.01 eV (1.2%), and more held layers by 0.09 eV (7.5%), where the percentages are of those energies' mean size.", "method": "Plane-wave PAW DFT in our DFT code. rev-vdW-DF2 made the structures and vibrations, from starts that learned potentials proposed, and r²SCAN+rVV10, optB88-vdW and RPBE are single points on those structures. optB88-vdW is close kin to rev-vdW-DF2, so their agreement shows little, and RPBE has no dispersion, so it binds large fragments too weakly. A star marks what is adsorbed. Each fragment is alone in its cell on a clean face, where a film that grows is crowded and rough. Energies are electronic, with no zero-point energy unless they say so. The slab is Co36Si72, with its lowest 54 atoms held, in a cell of 1.12 nm² by 27.5 Å, with a dipole correction. Its k-mesh is 2×2 shifted for structures and 3×3 shifted for energies, which are extrapolated from a Gaussian smearing of 0.2 eV. Each energy had a search for lower electronic states. rev-vdW-DF2's also tested for a magnet, and the other methods have spin only where it found one. Wavenumbers are with the slab held still, so by the reduced mass the stretch of a bond to one of its atoms is too low, by up to about half where that atom is much the lighter. Reactants and products are each at their lowest found, and apart, from runs that aren't among those timed here. Atoms count as bonded within 1.22 times the sum of their covalent radii plus 0.1 Å, and hollows of different stacking aren't told apart.", "search": "The learned potential PET-MAD began 18 scans and 40 guesses with the bonds half made, and refined the lowest, which it also tried at 24 other places. Another learned potential climbed from 32 copies of the lowest tops. DFT tried 1 of the lowest paths, and a lower one may exist. Moves between sites and conformers are taken to be faster than the step. One calculator jumped between all these structures, which is the likely cause of any warning on its trajectory's energy.", "known_errors": ["Against 15 barriers of small molecules on Ru, Rh, Ir and NiAl, derived from measurements (three are those of functionals that match molecular beams, one of them RPBE), the mean absolute error was 0.41 eV (46% of the mean size) in rev-vdW-DF2, 0.50 (55%) in r²SCAN+rVV10, 0.35 (39%) in optB88-vdW and 0.16 (18%) in RPBE. On average rev-vdW-DF2 put the 7 from the gas 0.56 eV (77%) too low, the 5 splittings on the surface 0.29 eV (31%) too low and the 3 recombinations 0.28 eV (22%) too high. In rev-vdW-DF2, 29 differences between them of over 0.2 eV (0.87 on average) were 58% off, and 86% had the right sign. So rev-vdW-DF2 missed our pass mark (0.2 eV and 25%, with differences under 50% off and 85% right in sign). RPBE met it. Trends between faces are barely tested. No measured case had a halogen, a precursor or a large ligand, or was on Mo or a silicide.", "A random 162 steps were searched again on PET-MAD alone, about three times as hard and from another seed. In rev-vdW-DF2 its top was over 0.1 eV lower (about 14% of a typical barrier) in 24, and that much higher in 11. Only 10 of the lower ones were converged saddles that lead to the products, and those were at most 0.5 eV lower.", "As a test of the program alone, VASP made r²SCAN+rVV10 single points on the same structures for 1099 steps of smaller fragments without spin. Its barriers differed from our DFT code's by a mean 0.004 eV (0.6% of their mean size), and by at most 0.03."], "outcome": "The top is a saddle that was converged on DFT's forces, with a negative curvature along its mode. DFT relaxations from its two sides gave the structures before and after it. Those could stop at 0.05 eV/Å, so either may be a shelf and no true minimum.", "top_above_the_reactants_eV": {"rev-vdW-DF2": 0.23, "r²SCAN+rVV10": 0.24, "optB88-vdW": 0.25, "RPBE": 0.24, "range": "0.02 eV, 8% of their mean size (0.02 eV without RPBE)"}, "reaction_energy_eV": {"rev-vdW-DF2": -0.42, "r²SCAN+rVV10": -0.43, "optB88-vdW": -0.42, "RPBE": -0.44, "range": "0.02 eV, 5% of their mean size (0.01 eV without RPBE)", "signs": "agree"}, "rates": {"about": "By transition-state theory, at kT/h over the highest in free energy of the top and the two sides, with no tunnelling, diffusion or count of equivalent paths. Where two fragments meet, a constant is per site, and is to be multiplied by both coverages. The adsorbate's atoms vibrate harmonically on a rigid slab, with imaginary modes and those under 50 cm⁻¹ raised to that, which understates the entropy of what is loosely bound.", "°C": [200, 300, 400], "forward": {"rev-vdW-DF2_zero_point_change_to_the_top_eV": -0.11, "rev-vdW-DF2_prefactor_over_the_top_at_300_°C_per_s": "8.9e+12", "log10_rate_constant_per_s": {"rev-vdW-DF2": [11.7, 11.9, 12.1], "r²SCAN+rVV10": [11.4, 11.8, 12.0], "optB88-vdW": [11.4, 11.7, 12.0], "RPBE": [11.5, 11.8, 12.1], "range": [0.3, 0.2, 0.1], "range_without_RPBE": [0.3, 0.2, 0.1]}}, "backward": {"rev-vdW-DF2_zero_point_change_to_the_top_eV": -0.03, "rev-vdW-DF2_prefactor_over_the_top_at_300_°C_per_s": "1.1e+13", "log10_rate_constant_per_s": {"rev-vdW-DF2": [6.4, 7.6, 8.5], "r²SCAN+rVV10": [6.0, 7.3, 8.2], "optB88-vdW": [6.1, 7.4, 8.3], "RPBE": [6.1, 7.3, 8.2], "range": [0.4, 0.3, 0.3], "range_without_RPBE": [0.4, 0.3, 0.3]}}}, "in_rev-vdW-DF2": {"apart": {"CH3C(CH2)NCHC*": "C to 1 Co and 1 Si (×2); N to 1 Si; H to 1 Co", "CH3C(CH)NCHC*": "C to 1 Co and 1 Si (×2); N to 1 Si", "H*": "H to 1 Co and 1 Si"}, "along_the_path": {"before": {"eV_against_the_top_on_the_structures_mesh": -0.22, "parting_C6–H8_Å": 1.17, "bonded": "C to 1 Co and 1 Si (×2); N to 1 Si; H to 1 Co"}, "top": {"eV_against_the_top_on_the_structures_mesh": 0.0, "parting_C6–H8_Å": 1.67, "bonded": "C to 1 Co and 1 Si (×2); N to 1 Si; H to 1 Co and 1 Si"}, "after": {"eV_against_the_top_on_the_structures_mesh": -0.02, "parting_C6–H8_Å": 1.99, "bonded": "C to 1 Co and 1 Si (×2); N to 1 Si; H to 1 Co and 1 Si"}}, "at_the_top": {"bonds_to_the_slab_Å": {"C1–Si(s)": [1.83], "C1–Co(s)": [1.97], "N4–Si(s)": [1.87], "C6–Si(s)": [1.93], "C6–Co(s)": [2.08], "H8–Co(s)": [1.54], "H8–Si(s)": [1.86]}, "own_bonds_Å": {"C1–C2": 1.35, "C2–N4": 1.43, "N4–C5": 1.32, "C5–C6": 1.45, "C5–C9": 1.5}, "bader_charge_e": -2.17, "bader_charges_e": {"C1": -0.94, "C2": 0.28, "N4": -1.43, "C5": 0.57, "C6": -0.71, "C9": 0.02}, "work_function_eV": {"clean": 5.15, "with_it": 4.08}, "d_band_centre_of_the_bonded_atoms_when_clean_eV": -1.26, "largest_move_of_a_slab_atom_Å": 0.23, "wavenumbers_cm-1": "536i 68 104 145 203 276 294 332 377 409 437 499 576 615 639 682 723 864 902 980 1011 1085 1146 1208 1287 1347 1420 1428 1473 1528 1730 2937 2962 2988 3050 3060", "structure_Å": "C1 0.00 0.00 1.12; C2 0.43 0.76 2.14; H3 0.12 0.71 3.19; N4 1.31 1.81 1.73; C5 2.47 2.18 2.23; C6 3.33 3.02 1.42; H7 3.92 3.74 2.01; H8 2.30 4.21 0.89; C9 2.92 1.66 3.56; H10 2.95 0.55 3.52; H11 3.93 2.02 3.80; H12 2.22 1.94 4.36; Co(s) 0.72 0.17 -0.71; Si(s) -1.24 -0.98 0.20; Si(s) 0.74 2.33 0.03; Co(s) 2.62 3.54 -0.46; Si(s) 4.54 2.31 0.10; Si(s) 2.59 5.80 -0.03"}}, "run_times": ["a search for a fragment's poses with the learned potential PET-MAD (120 atoms): 920 s on 16 vCPUs (AMD EPYC).", "a search for a step's saddles with the learned potential PET-MAD (120 atoms): 1,814 s on 16 vCPUs (AMD EPYC).", "rev-vdW-DF2 search for a saddle and its ends in our DFT code, with the learned potential PET-MAD choosing the steps (120 atoms): 315 s on 16 vCPUs (AMD EPYC).", "rev-vdW-DF2 relaxation of a slab in our DFT code (108 atoms): 32 s on 16 vCPUs (AMD EPYC).", "rev-vdW-DF2 single point on a slab in our DFT code, with a search for lower electronic states, 3 runs (108 to 120 atoms): 19 to 286 s each on 16 vCPUs (AMD EPYC).", "r²SCAN+rVV10 single point on a slab in our DFT code, with a search for lower electronic states, 2 runs (108 to 120 atoms): 115 to 170 s each on 16 vCPUs (AMD EPYC).", "optB88-vdW single point on a slab in our DFT code, with a search for lower electronic states, 2 runs (108 to 120 atoms): 45 to 77 s each on 16 vCPUs (AMD EPYC).", "RPBE single point on a slab in our DFT code, with a search for lower electronic states, 2 runs (108 to 120 atoms): 34 to 48 s each on 16 vCPUs (AMD EPYC).", "searches for saddles and their ends with a learned potential, and not DFT (120 atoms): 25 s on one shared H100.", "rev-vdW-DF2 force constants of an adsorbate by finite differences in our DFT code, 2 runs (120 atoms): 504 to 550 s each on 16 vCPUs (AMD EPYC)."]}